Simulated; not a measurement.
{"series": "Sn on As's site in GaAs, at each charge, as a scatterer of heat", "what_changes": "the charge", "about": "These values are gathered from the members' own records, and the series may have further members that aren't given here. A pair of members is compared in the methods that have both. The methods disagree on it if two put it in opposite orders, each by more than any stated margin, and it's otherwise too close to tell if one is within that margin. Signs are counted likewise. A percentage is null where the mean size is within the margin. Agreement between methods doesn't show that they're right.", "quantities": [{"quantity": "the thermal resistivity that 1e20 defects per cm³ add at 300 K, in m K/kW", "methods_and_checks": ["Each value is from VASP's force constants in that method, our T-matrix for one defect, and phono3py's Boltzmann equation, with our own sum over the three lowest branches. HSE06 and PBEsol take part of their force constants from r²SCAN, so the three aren't independent. Scattering by free carriers is left out, and for dopants that give them the measured added resistivity is typically four times r²SCAN's. For other impurities r²SCAN's is typically off by a factor of 1.6, either way. Both missed our pass mark of 1.5. Defects nearly always lower the conductivity, so the tally of signs says little here."], "members": [{"member": "a charge of +1", "note": "It's rough in every method, for a reason that its own record gives.", "r²SCAN": 16.2, "HSE06": 16.7, "PBEsol": 17.3}, {"member": "a charge of −1", "r²SCAN": 8.03, "HSE06": 7.69, "PBEsol": 9.71}], "agreement": {"all methods": {"on_each_member's_sign": {"agree": 2, "disagree": 0}, "on_each_pair's_order": {"agree": 1, "disagree": 0}}, "HSE06 against r²SCAN": {"on_each_member's_sign": {"agree": 2, "disagree": 0}, "on_each_pair's_order": {"agree": 1, "disagree": 0}, "mean_difference": 0.08, "mean_absolute_difference_as_percent_of_the_mean_size": 3.5, "mean_absolute_difference_in_changes_between_members_as_percent_of_their_mean_size": 10.3}, "PBEsol against r²SCAN": {"on_each_member's_sign": {"agree": 2, "disagree": 0}, "on_each_pair's_order": {"agree": 1, "disagree": 0}, "mean_difference": 1.39, "mean_absolute_difference_as_percent_of_the_mean_size": 11.5, "mean_absolute_difference_in_changes_between_members_as_percent_of_their_mean_size": 7.1}}}, {"quantity": "the fall in the conductivity, as a mean over directions, at 300 K with 1e20 defects per cm³, in per cent", "methods_and_checks": ["Each value is from VASP's force constants in that method, our T-matrix for one defect, and phono3py's Boltzmann equation, with our own sum over the three lowest branches. HSE06 and PBEsol take part of their force constants from r²SCAN, so the three aren't independent. Scattering by free carriers is left out, and for dopants that give them the measured added resistivity is typically four times r²SCAN's. For other impurities r²SCAN's is typically off by a factor of 1.6, either way. Both missed our pass mark of 1.5. Defects nearly always lower the conductivity, so the tally of signs says little here."], "members": [{"member": "a charge of +1", "note": "It's rough in every method, for a reason that its own record gives.", "r²SCAN": 41.2, "HSE06": 43.9, "PBEsol": 39.0}, {"member": "a charge of −1", "r²SCAN": 25.7, "HSE06": 26.5, "PBEsol": 26.4}], "agreement": {"margin": 1.0, "all methods": {"on_each_member's_sign": {"agree": 2, "disagree": 0}, "on_each_pair's_order": {"agree": 1, "disagree": 0}}, "HSE06 against r²SCAN": {"on_each_member's_sign": {"agree": 2, "disagree": 0}, "on_each_pair's_order": {"agree": 1, "disagree": 0}, "mean_difference": 1.75, "mean_absolute_difference_as_percent_of_the_mean_size": 5.2, "mean_absolute_difference_in_changes_between_members_as_percent_of_their_mean_size": 12.3}, "PBEsol against r²SCAN": {"on_each_member's_sign": {"agree": 2, "disagree": 0}, "on_each_pair's_order": {"agree": 1, "disagree": 0}, "mean_difference": -0.75, "mean_absolute_difference_as_percent_of_the_mean_size": 4.3, "mean_absolute_difference_in_changes_between_members_as_percent_of_their_mean_size": 18.7}}}, {"quantity": "the guest's mean stiffness against being moved alone, as a change in per cent from that of the atom that it replaces", "methods_and_checks": ["Each value is from VASP's force constants in that method, our T-matrix for one defect, and phono3py's Boltzmann equation, with our own sum over the three lowest branches. HSE06 and PBEsol take part of their force constants from r²SCAN, so the three aren't independent. Scattering by free carriers is left out, and for dopants that give them the measured added resistivity is typically four times r²SCAN's. For other impurities r²SCAN's is typically off by a factor of 1.6, either way. Both missed our pass mark of 1.5."], "members": [{"member": "a charge of +1", "note": "It's rough in every method, for a reason that its own record gives.", "r²SCAN": -21.0, "HSE06": -29.0, "PBEsol": -16.0}, {"member": "a charge of −1", "r²SCAN": 9.0, "HSE06": 6.0, "PBEsol": 7.0}], "agreement": {"margin": 2.0, "all methods": {"on_each_member's_sign": {"agree": 2, "disagree": 0}, "on_each_pair's_order": {"agree": 1, "disagree": 0}}, "HSE06 against r²SCAN": {"on_each_member's_sign": {"agree": 2, "disagree": 0}, "on_each_pair's_order": {"agree": 1, "disagree": 0}, "mean_difference": -5.5, "mean_absolute_difference_as_percent_of_the_mean_size": 36.7, "mean_absolute_difference_in_changes_between_members_as_percent_of_their_mean_size": 16.7}, "PBEsol against r²SCAN": {"on_each_member's_sign": {"agree": 2, "disagree": 0}, "on_each_pair's_order": {"agree": 1, "disagree": 0}, "mean_difference": 1.5, "mean_absolute_difference_as_percent_of_the_mean_size": 23.3, "mean_absolute_difference_in_changes_between_members_as_percent_of_their_mean_size": 23.3}}}]}